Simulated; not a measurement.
{"fragment": "CH2NCH2", "formula": "C2H4N", "face": "β-Mo₂N(001)", "about": "Part of a network of reactions for the thermal atomic layer deposition of Mo2N on itself. The slab was cut from the crystal at rev-vdW-DF2's lattice (a = 4.244, c = 7.987 Å), and is 10.3 Å thick, with its lowest 67% of atoms held and Mo and N outermost. In rev-vdW-DF2 it had the lowest surface energy of 12 endings with the film's own formula, of 8 low-index faces that aren't polar, each in its smallest cell. In rev-vdW-DF2's tests of this slab with Cl, CO and an adatom, a finer k-mesh than the energies' moved an energy of adsorption by up to 0.03 eV (1.3%), a wider cell (where the site was the same) by 0.01 eV (0.4%), and more held layers by 0.01 eV (0.6%), where the percentages are of those energies' mean size. In rev-vdW-DF2 3.5% of the bulk crystal's phonon modes are imaginary, down to 125i cm⁻¹, so it may distort, though this slab didn't. By that functional's static energies this ending would take up more N wherever the film is stable, so a lone fragment here binds to a face that would probably be partly covered. Vibrations are taken on a rigid slab, so by the reduced mass the stretch of a bond to one of its N, other than H's, can be a quarter or more too low. The film is taken to be this form of the crystal, though it may grow in another, or be amorphous.", "method": "Plane-wave PAW DFT. rev-vdW-DF2 made the structures and vibrations, from starts that learned potentials proposed, and r²SCAN+rVV10, optB88-vdW and RPBE are single points on those structures. optB88-vdW is close kin to rev-vdW-DF2, so their agreement shows little, and RPBE has no dispersion, so it binds large fragments too weakly. A star marks what is adsorbed. Each fragment is alone in its cell on a clean face, where a film that grows is crowded and rough. Energies are electronic, with no zero-point energy unless they say so. The slab is Mo72N36, with its lowest 72 atoms held, in a cell of 1.08 nm² by 25 Å, with a dipole correction. Its k-mesh is 2×2 shifted for structures and 3×3 shifted for energies, which are extrapolated from a Gaussian smearing of 0.2 eV. Each energy had a search for lower electronic states. rev-vdW-DF2's also tested for a magnet, and the other methods have spin only where it found one. Free molecules and solids were relaxed in rev-vdW-DF2 too, in cells and meshes of their own, and each method has one cutoff for them and the slab. Atoms count as bonded within 1.22 times the sum of their covalent radii plus 0.1 Å, and hollows of different stacking aren't told apart. Wavenumbers are with the slab held still, so by the reduced mass the stretch of a bond to one of its atoms is too low, by up to about half where that atom is much the lighter.", "search": "The learned potential PET-MAD relaxed 112 starts, which were made by docking it at random sites. It then tried 64 changes to the lowest. Another learned potential relaxed 144 more starts. DFT relaxed 2 of the proposed structures.", "known_errors": ["Against 9 binding energies of H, O and small molecules on Ru, Rh and Ir, derived from measurements, the mean absolute error was 0.33 eV (29% of the mean size) in rev-vdW-DF2, 0.49 (43%) in r²SCAN+rVV10, 0.33 (29%) in optB88-vdW and 0.29 (25%) in RPBE. In rev-vdW-DF2, all of them were too strong. RPBE's error is mostly that of NH₃ and two alkanes, which it binds too weakly or not at all. In rev-vdW-DF2, 7 differences between them of over 0.2 eV (0.61 on average) were 25% off, and 100% had the right sign. So rev-vdW-DF2 missed our pass mark (0.2 eV and 25%, with differences under 50% off and 85% right in sign). Trends between faces are barely tested. No measured case had a halogen, a precursor or a large ligand, or was on Mo or a compound.", "A random 75 early fragments were searched again, about three times as hard and from another seed. In rev-vdW-DF2 that found a state over 0.1 eV lower (3% of a mean formation energy) in 6 of them, by at most 0.8 eV. The larger ones among them had had about 50 to 65 starts on PET-MAD, where later ones have 112."], "first_starts_that_became_something_else_on_PET-MAD": {"cyclo[CH2CH2N]*": 3}, "formation_energy_eV": {"reaction": "2 CH4(g) + NH3(g) → CH2NCH2* + 3.5 H2(g)", "rev-vdW-DF2": 0.93, "r²SCAN+rVV10": 1.16, "optB88-vdW": 0.94, "RPBE": 2.39, "range": "1.46 eV, 108% of their mean size (0.23 eV without RPBE)", "signs": "agree"}, "in_rev-vdW-DF2": {"bonded": "C to 1 Mo; N to 2 Mo; C to 2 Mo; H to 1 Mo", "bonds_to_the_slab_Å": {"C1–Mo(s)": [2.21], "N4–Mo(s)": [2.15, 2.29], "C5–Mo(s)": [2.27, 2.4], "H6–Mo(s)": [2.07]}, "own_bonds_Å": {"C1–H2": 1.1, "C1–H3": 1.09, "C1–N4": 1.41, "N4–C5": 1.44, "C5–H6": 1.15, "C5–H7": 1.11}, "bader_charge_e": -0.93, "bader_charges_e": {"C1": 0.15, "H2": 0.02, "H3": 0.03, "N4": -1.11, "C5": -0.01, "H6": -0.04, "H7": 0.03}, "work_function_eV": {"clean": 4.15, "with_it": 3.94}, "d_band_centre_of_the_bonded_atoms_when_clean_eV": -0.3, "largest_move_of_a_slab_atom_Å": 0.15, "wavenumbers_cm-1": "215 236 289 338 402 449 488 558 675 869 932 1037 1097 1176 1201 1404 1425 2416 2862 2985 3085", "poses_and_their_eV_above_it_on_the_structures_mesh": [["C to 1 Mo; N to 2 Mo; C to 2 Mo; H to 1 Mo", 0.0], ["C to 2 Mo; H to 1 Mo; N to 2 Mo; C to 1 Mo", 0.1]], "structure_Å": "C1 0.00 0.00 1.93; H2 -0.59 0.66 2.58; H3 0.98 -0.28 2.32; N4 -0.73 -1.05 1.33; C5 -2.16 -0.95 1.39; H6 -2.62 -1.98 1.65; H7 -2.53 -0.34 2.24; Mo(s) -0.02 0.47 -0.23; Mo(s) -0.10 -2.39 -0.22; Mo(s) -2.99 -2.40 -0.34; Mo(s) -2.95 0.44 -0.23"}, "doubts": ["Some of these results are doubtful; see the notes after them."], "notes_on_the_results": {"doubts": ["It had the program's warning on its electronic state: density in vacuum."]}, "run_times": ["a search for a fragment's poses with the learned potential PET-MAD (115 atoms): 641 s on 16 vCPUs (Intel Xeon).", "relaxations with a learned potential, and not DFT (115 atoms): 19 s on one shared H100.", "rev-vdW-DF2 relaxation of a slab, 3 runs (108 to 115 atoms): 56 to 115 s each on 16 vCPUs (AMD EPYC).", "rev-vdW-DF2 single point on a slab, with a search for lower electronic states, 3 runs (108 to 115 atoms): 35 to 473 s each on 16 vCPUs (AMD EPYC, Intel Xeon).", "r²SCAN+rVV10 single point on a slab, with a search for lower electronic states, 2 runs (108 to 115 atoms): 332 to 357 s each on 16 vCPUs (Intel Xeon).", "optB88-vdW single point on a slab, with a search for lower electronic states, 2 runs (108 to 115 atoms): 76 to 247 s each on 16 vCPUs (AMD EPYC, Intel Xeon).", "RPBE single point on a slab, with a search for lower electronic states, 2 runs (108 to 115 atoms): 71 to 180 s each on 16 vCPUs (Intel Xeon).", "rev-vdW-DF2 force constants of an adsorbate by finite differences in the DFT code, 2 runs (115 atoms): 315 to 533 s each on 16 vCPUs (AMD EPYC)."]}